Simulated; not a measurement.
{"formula": "MgIr2B2", "space_group": "Fddd", "property": "electric field gradients and quadrupole couplings", "method": {"name": "r²SCAN", "program": "dft", "known_error": "These runs use's own PAW data, which differ from the ground state's."}, "notes": ["The gradients are for atoms at rest. Vzz is the tensor's principal value of largest size. A coupling is the size of eQVzz/h, for the isotope's tabulated quadrupole moment Q (Stone, IAEA, INDC(NDS)-0833, 2021).", "Spin–orbit coupling is left out, which can move the gradients at and beside Ir. In our tests it moved some heavy elements' by next to nothing, and Bi's in Bi₂Se₃ by over half."], "caution": "Some of these results are doubtful; see the notes after them.", "structure": {"origin_choice": 2, "cell": {"a": 5.241, "b": 9.266, "c": 11.28}, "sites": [["Mg", "8a", 0.125, 0.125, 0.125], ["Ir", "16g", 0.125, 0.125, 0.5009], ["B", "16f", 0.125, 0.4488, 0.125]], "relaxed_in": "r²SCAN", "starting_structure": "a calculated one, made by putting other elements into a structure from the Materials Project or the Crystallography Open Database and relaxing it with the learned potential PET-OMat"}, "values": {"sites": {"Mg": {"Vzz_1e21_V_per_m2": -1.41, "asymmetry": 0.87, "isotope": "25Mg", "quadrupole_coupling_size_MHz": 6.77, "highest_NQR_line_MHz": 1.83}, "Ir": {"Vzz_1e21_V_per_m2": 41.4, "asymmetry": 0.31, "Vzz_axis": "at 67° to its shortest bond (to B)", "isotope": "191Ir", "quadrupole_coupling_size_MHz": 817, "highest_NQR_line_MHz": 415}, "B": {"Vzz_1e21_V_per_m2": 1.71, "asymmetry": 0.82, "isotope": "11B", "quadrupole_coupling_size_MHz": 1.68, "highest_NQR_line_MHz": 0.931}}}, "ground_state": {"method": "r²SCAN", "program": "dft", "energy_above_hull_meV_per_atom": 0, "magnetic_order": "none"}, "notes_on_the_results": {"notes": ["By Löwdin's projections in the DFT code, Ir's d orbitals hold 7.99 electrons, and dxy + dx²−y² − (dxz + dyz)/2 − dz² is −0.38, with z along the axis of Vzz. These counts move charge from anions to cations, so they compare only between sites with like neighbours, and to about 0.03 electron. A positive imbalance makes Vzz more positive, but uneven p orbitals, which aren't counted, often outweigh it.", "The gradient at Ir is less sure than the known error says.", "At Mg and B, a coarser mesh of k-points may change the gradient by up to a quarter, or by 0.04 × 10²¹ V/m² where it is small.", "Where the asymmetry is near 1, Vzz's sign and axis say little."]}, "run_times": {"this_property": ["r²SCAN single point with electric field gradients (10 atoms, 2,916 k-points): 2.8 min on 4 vCPUs (Intel Xeon).", "r²SCAN single point with electric field gradients on a coarser k-mesh as a check (10 atoms, 1,372 k-points): 31 s on 4 vCPUs (Intel Xeon).", "r²SCAN single point (10 atoms, 675 k-points): 25 s on 4 vCPUs (AMD EPYC).", "Together these used 15 vCPU-minutes."]}}